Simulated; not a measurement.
{"formula": "LiInUBr6", "space_group": "P-31c", "property": "magnetic ground state among collinear orders", "method": {"name": "r²SCAN+U (U = 1 eV on uranium)", "program": "dft", "known_error": "On oxides and halides of Ce and uranium we have tested it on only two measured magnets, which are too few to give its error."}, "notes": ["The moments are spins alone, and a site's is that within a sphere whose radius is about 0.4 of its atom's shortest bond.", "The values with spin–orbit coupling rest on a further run, with no atom moved and the spins started along c. All the others leave it out. A small change in an actinide's spin doesn't show that the coupling matters little.", "The moments on uranium are the spins alone, without the orbital moment, which opposes the spin and is usually as large or larger. The real moments on uranium, and their order, may be quite different, or they may vanish.", "In our tests on UO₂, CeO₂ and CeF₃, the gap in r²SCAN+U was about 1 to 3 eV too narrow (against the measured gaps in Chen and Kaltsoyannis, J. Phys. Chem. C 126, 11426, 2022; Lukens et al., Chemical Science, 2023; and Itoh et al., Journal of Luminescence, 2009).", "With spin–orbit coupling a gap in r²SCAN+U is usually too narrow, so it needn't be nearer the real one than the gap without."], "caution": "Some of these results are doubtful; see the notes after them.", "values": {"magnetic_order": "ferromagnetic", "kind_of_order_is_decided_in_this_method": false, "net_moment_μB_per_formula_unit": 2.0, "magnetisation_T": 0.074, "site_moments_μB": {"U": 1.98}, "with_spin_orbit": {"sizes_of_spin_moments_μB": {"U": 1.86}, "net_spin_moment_μB_per_formula_unit": 1.9}, "without_it_on_the_same_k_points": {"sizes_of_spin_moments_μB": {"U": 1.98}, "net_spin_moment_μB_per_formula_unit": 2.0}, "list_of_orders": [{"order": "spins opposed in none of the U–U pairs at 7.14 Å and all at 8.27 Å", "energy_meV_per_magnetic_atom": -0.1}, {"order": "spins opposed in none of the U–U pairs at 7.14 Å and half at 8.27 Å", "energy_meV_per_magnetic_atom": -0.1}, {"order": "parallel spins", "energy_meV_per_magnetic_atom": 0}, {"order": "spins opposed in 2/3 of the U–U pairs at 7.14 Å and 2/3 at 8.27 Å", "energy_meV_per_magnetic_atom": 0.3}]}, "structure": {"cell": {"a": 7.138, "c": 14.346}, "sites": [["Li", "2c", "1/3", "2/3", 0.25], ["In", "2b", 0, 0, 0], ["U", "2d", "2/3", "1/3", 0.25], ["Br", "12i", -0.0021, 0.3651, 0.6374]], "relaxed_in": "r²SCAN+U (U = 1 eV on uranium)", "starting_structure": "a calculated one from the Alexandria database"}, "ground_state": {"method": "r²SCAN+U", "program": "dft", "energy_above_hull_meV_per_atom": 56}, "notes_on_the_results": {"notes": ["By their coarse meshes of k-points, the list's energies can be several meV off.", "The magnetic order is undecided, since the lowest states are too close to rank with confidence. One of them has opposed spins and no net moment, and the values are for another. The spins lie 7.1 Å or more apart and hardly couple, so they would be paramagnetic at all but the lowest temperatures.", "No state is clearly lower than this one, of those found from seven collinear starts. The list's distances and energies, per U, are from rougher runs with fewer k-points, on the structure relaxed from parallel spins. With the full k-points, and relaxed only where that promised a gain, the best other state lies 0.1 meV per U lower. That is so slight that parallel spins are shown by convention. The gap depends on the order: in r²SCAN+U and on the same k-points, another state, with opposed spins and no net moment, has a gap that is 0.09 eV wider. The list leaves out further states, from +0.4 up.", "The electrons with a U may settle in several states, and this is the lowest that a search found in this cell."]}}